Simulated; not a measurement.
{"formula": "Ba3In2O5Te", "space_group": "P4/mmm", "property": "band gap under pressure", "method": {"name": "r²SCAN, from cells of slightly less and more volume with the shape and atoms relaxed, at 0 K", "program": "dft", "known_error": "In our tests of r²SCAN on nine mostly stiff crystals without moments, the gap's dE/d ln V was on average 1.0 eV from the measured one and its dE/dP 7 meV per GPa, though a soft crystal's error per GPa can be many times that."}, "notes": ["The remaining notes are on the crystal's structure and ground state.", "The gap of an oxide of Zn, Cd, In or tetravalent Sn in r²SCAN is often half the real one.", "With spin–orbit coupling a gap in r²SCAN is usually too narrow, so it needn't be nearer the real one than the gap without."], "caution": "Some of these results are doubtful; see the notes after them.", "structure": {"cell": {"a": 4.266, "c": 11.963}, "sites": [["Ba", "1a", 0, 0, 0], ["Ba", "2g", 0, 0, 0.3347], ["In", "2h", 0.5, 0.5, 0.1727], ["O", "1c", 0.5, 0.5, 0], ["O", "4i", 0, 0.5, 0.1942], ["Te", "1d", 0.5, 0.5, 0.5]], "relaxed_in": "r²SCAN", "starting_structure": "a calculated one, made by putting other elements into a structure from the Materials Project or the Crystallography Open Database and relaxing it with the learned potential PET-OMat"}, "values": {"gap_slope_with_pressure_meV_per_GPa": 101, "gap_slope_with_log_volume_eV": -7.23, "least_direct_gap_slope_with_log_volume_eV": -7.23, "hydrostatic_bulk_modulus_GPa": 71.8}, "ground_state": {"method": "r²SCAN", "program": "dft", "energy_above_hull_meV_per_atom": 0, "band_gap_eV": 0.25, "band_gap_with_spin_orbit_eV": 0.0, "magnetic_order": "none"}, "notes_on_the_results": {"notes": ["With 1% less and more volume (steps of 0.01 in ln V), and the shape and atoms relaxed, the pressure changes by +0.73 and −0.70 GPa, which is a bulk modulus of 71.8 GPa. Each 1% of volume changes a by 0.19% and c by 0.62%.", "The r²SCAN gap changes by +71 meV when squeezed and by −74 meV when stretched, so dE/d ln V is −7.23 eV and dE/dP is 100.7 meV per GPa.", "The gap stays direct, so the least direct gap has nearly the same slope.", "Spin–orbit coupling closes the gap in r²SCAN, so these values, which leave it out, may be far off."]}, "run_times": {"this_property": ["r²SCAN relaxation in a fixed cell, 5 runs (11 atoms, 196 k-points): from 8 s (1 step) to 13 s (4 steps) on 16 vCPUs (AMD EPYC), summing to 50 s.", "r²SCAN single point with band energies, 2 runs (11 atoms, 100 k-points, bands at 78 k-points): 19 to 25 s each on 4 vCPUs (AMD EPYC).", "Together these used 16 vCPU-minutes."]}}